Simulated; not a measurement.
{"material": "β-AlIn₀.₂₅Ga₀.₇₅O₃/β-Al₀.₇₅Ga₁.₂₅O₃ on β-Al₀.₇₅Ga₁.₂₅O₃(−201)", "family": "junctions of β-Ga₂O₃'s alloys", "design": {"substrate": "beta-Al0.75Ga1.25O3", "face": "-201", "first": "beta-AlIn0.25Ga0.75O3", "second": "beta-Al0.75Ga1.25O3"}, "junction": "β-AlIn₀.₂₅Ga₀.₇₅O₃/β-Al₀.₇₅Ga₁.₂₅O₃ on β-Al₀.₇₅Ga₁.₂₅O₃(−201)", "structure": "β-gallia", "substrate": "β-Al₀.₇₅Ga₁.₂₅O₃", "face": "(−201)", "method": {"program": "dft", "version": "0.2.0 for most permittivities and relaxations of superlattices", "settings": "PAW at 520 eV. Each layer is relaxed in r²SCAN as a strained bulk crystal. Its band edges are those of a dielectric-dependent hybrid, which is PBE0 with its share of exact exchange set once to the inverse of the layer's electronic permittivity in r²SCAN. r²SCAN adds the shifts from a finer k-mesh and from spin–orbit coupling. The potentials at the atoms of an r²SCAN superlattice line up the two layers, whose middles are held while the interfaces relax, and the barriers are the mean of its two interfaces'."}, "check_against_measurements": {"summary": "The barrier for electrons was compared with 10 measured junctions of β-(Al,Ga)₂O₃ on β-Ga₂O₃ (Bhuiyan et al., 2020, 2021 and 2023; Wakabayashi et al., 2018), each a valence offset from photoemission plus measured gaps, with up to 52% Al, which was rounded to eighths. Its mean error was 0.07 eV in a value and 0.12 eV in a change between two junctions, but nine of the ten come from one laboratory and are uncertain by 0.15 to 0.2 eV, and four are on (100), which isn't offered here since its calculated value depends by up to 0.2 eV on where the alloy's cell is cut. The barrier for holes, on which the type of alignment rests, failed its check, and the face's effect, alloys with In or more Al, other substrates and the gaps are unchecked.", "properties": {"barrier for electrons": {"bar": "met", "least_change_taken_as_resolved": "0.2 eV"}}, "failed": {"barrier for holes": "an error in a change of 0.133 eV, against a bar of 0.06 and 0.125 for predicting no change"}}, "warnings": "An alloy is one small ordered cell, the interfaces are undoped, and the atoms don't vibrate. Whether a layer could be grown, or would relax its strain, separate or take another structure, is untested.", "definitions": "The barrier for electrons is the second layer's conduction edge less the first's, and that for holes is the first's valence edge less the second's. Of the four methods, the last is the result, and the only one that the check against measurements speaks of. The substrate only sets the lattice in the plane. Strain is positive under tension, against a lattice that in an alloy is interpolated linearly between calculated ones.", "barriers_from_the_first_layer_into_the_second_eV": {"r²SCAN": {"electrons": -0.032, "holes": 0.171}, "HSE06": {"electrons": 0.002, "holes": 0.161}, "dielectric-dependent hybrid": {"electrons": -0.009, "holes": 0.121}, "that hybrid with spin–orbit coupling": {"electrons": -0.009, "holes": 0.121}}, "calculated_alignment": "between straddling and staggered, as one barrier is under 0.1 eV", "layers": [{"material": "β-AlIn₀.₂₅Ga₀.₇₅O₃", "is_an_ordered_model_of_an_alloy": true, "strains_along_the_cell_vectors_in_the_plane_percent": [-1.29, -0.99], "principal_strains_in_the_plane_percent": [-1.29, -0.99], "strain_along_the_growth_percent": 1.01, "mean_bonds_A": {"In–O": 2.122, "Al–O": 1.941, "Al–O in tetrahedra": 1.79, "Ga–O in tetrahedra": 1.835}, "electronic_permittivity_r2scan": 3.39, "share_of_exact_exchange": 0.295, "orbitals_of_the_edges_r2scan": {"valence": {"O 2p": 0.98, "Al 3p": 0.006}, "conduction": {"O 2s": 0.286, "O 2p": 0.095, "In 5s": 0.165, "Al 3s": 0.132, "Al 3p": 0.008, "Ga 4s": 0.295, "Ga 4p": 0.014}}, "gap_eV": {"r²SCAN": 3.521, "HSE06": 4.632, "dielectric-dependent hybrid": 5.834, "that hybrid with spin–orbit coupling": 5.834}, "structure_before_relaxing_A": {"symbols": ["O", "O", "O", "O", "O", "O", "O", "O", "O", "O", "O", "O", "In", "Al", "Al", "Al", "Al", "Ga", "Ga", "Ga"], "cell": [[14.530355, 0.0, 0.0], [0.0, 2.991, 0.0], [3.429869, 0.0, 4.685737]], "positions": [[3.258033, 0.0, 1.016805], [10.523211, 1.4955, 1.016805], [12.887418, 0.0, 1.030862], [5.62224, 1.4955, 1.030862], [8.115971, 0.0, 1.24172], [15.381149, 1.4955, 1.24172], [9.844252, 0.0, 3.444016], [2.579075, 1.4955, 3.444016], [5.072806, 0.0, 3.654875], [12.337984, 1.4955, 3.654875], [14.702191, 0.0, 3.668932], [7.437013, 1.4955, 3.668932], [4.9609, 0.0, 0.028114], [12.226078, 1.4955, 0.028114], [12.999324, 0.0, 4.657622], [5.734146, 1.4955, 4.657622], [14.543123, 0.0, 1.804009], [7.277945, 1.4955, 1.804009], [3.417101, 0.0, 2.881728], [10.682279, 1.4955, 2.881728]]}, "structure_after_relaxing_A": {"symbols": ["O", "O", "O", "O", "O", "O", "O", "O", "O", "O", "O", "O", "In", "Al", "Al", "Al", "Al", "Ga", "Ga", "Ga"], "cell": [[14.530355, 0.0, 0.0], [0.0, 2.991, 0.0], [3.417039, 0.0, 4.700361]], "positions": [[3.054098, 0.0, 1.057841], [10.593952, 1.4955, 0.921308], [12.886952, 0.0, 0.998234], [5.665079, 1.4955, 1.245787], [8.249625, 0.0, 1.183853], [15.251442, 1.4955, 1.287907], [10.003995, 0.0, 3.344912], [2.48872, 1.4955, 3.490894], [4.931379, 0.0, 3.81296], [12.449481, 1.4955, 3.688608], [14.704657, 0.0, 3.642642], [7.25517, 1.4955, 3.65287], [4.972564, 0.0, -0.00323], [12.236552, 1.4955, -0.021864], [13.085547, 0.0, 4.650928], [5.556392, 1.4955, 4.752351], [14.474314, 0.0, 1.829964], [7.38095, 1.4955, 1.805112], [3.350129, 0.0, 2.900649], [10.882947, 1.4955, 2.761883]]}}, {"material": "β-Al₀.₇₅Ga₁.₂₅O₃", "is_an_ordered_model_of_an_alloy": true, "strains_along_the_cell_vectors_in_the_plane_percent": [0.0, 0.0], "principal_strains_in_the_plane_percent": [-0.0, 0.0], "strain_along_the_growth_percent": -0.1, "mean_bonds_A": {"Al–O": 1.936, "Ga–O": 1.988, "Ga–O in tetrahedra": 1.843}, "electronic_permittivity_r2scan": 3.45, "share_of_exact_exchange": 0.29, "orbitals_of_the_edges_r2scan": {"valence": {"O 2p": 0.985, "Ga 4p": 0.005}, "conduction": {"O 2s": 0.309, "O 2p": 0.052, "Al 3s": 0.131, "Ga 4s": 0.496, "Ga 4p": 0.011}}, "gap_eV": {"r²SCAN": 3.66, "HSE06": 4.795, "dielectric-dependent hybrid": 5.946, "that hybrid with spin–orbit coupling": 5.946}, "structure_before_relaxing_A": {"symbols": ["O", "O", "O", "O", "O", "O", "O", "O", "O", "O", "O", "O", "Al", "Al", "Al", "Ga", "Ga", "Ga", "Ga", "Ga"], "cell": [[14.530355, 0.0, 0.0], [0.0, 2.991, 0.0], [3.385299, 0.0, 4.632968]], "positions": [[3.248361, 0.0, 1.005354], [10.513539, 1.4955, 1.005354], [12.877612, 0.0, 1.019253], [5.612435, 1.4955, 1.019253], [8.104161, 0.0, 1.227737], [15.369338, 1.4955, 1.227737], [9.811494, 0.0, 3.405232], [2.546316, 1.4955, 3.405232], [5.038042, 0.0, 3.613715], [12.30322, 1.4955, 3.613715], [14.667293, 0.0, 3.627614], [7.402115, 1.4955, 3.627614], [4.960633, 0.0, 0.027798], [12.22581, 1.4955, 0.027798], [12.955022, 0.0, 4.60517], [5.689844, 1.4955, 4.60517], [14.525964, 0.0, 1.783693], [7.260786, 1.4955, 1.783693], [3.389691, 0.0, 2.849275], [10.654869, 1.4955, 2.849275]]}, "structure_after_relaxing_A": {"symbols": ["O", "O", "O", "O", "O", "O", "O", "O", "O", "O", "O", "O", "Al", "Al", "Al", "Ga", "Ga", "Ga", "Ga", "Ga"], "cell": [[14.530355, 0.0, 0.0], [0.0, 2.991, 0.0], [3.400521, 0.0, 4.628432]], "positions": [[3.30967, 0.0, 0.994753], [10.526318, 1.4955, 0.982603], [12.834397, -0.0, 0.978918], [5.634833, 1.4955, 0.960119], [8.169045, 0.0, 1.182758], [15.360986, 1.4955, 1.227506], [9.8053, -0.0, 3.434029], [2.484956, 1.4955, 3.448202], [5.045554, 0.0, 3.590169], [12.34493, 1.4955, 3.650314], [14.651813, -0.0, 3.663766], [7.463234, 1.4955, 3.630323], [4.983233, 0.0, 0.006579], [12.187072, 1.4955, 0.017286], [12.986384, 0.0, 4.624654], [5.713188, 1.4955, 4.613588], [14.468438, -0.0, 1.803399], [7.278857, 1.4955, 1.768512], [3.368653, -0.0, 2.856913], [10.691898, 1.4955, 2.849924]]}}], "superlattice": {"thicknesses_A": {"β-Al₀.₇₅Ga₁.₂₅O₃": 13.9, "β-AlIn₀.₂₅Ga₀.₇₅O₃": 14.1}, "atoms_held": [1, 4, 7, 10, 13, 16, 19, 22, 25, 28, 31, 34, 37, 40, 43, 46, 49, 52, 55, 58, 61, 64, 67, 70, 73, 76, 79, 82, 85, 88, 91, 94, 97, 100, 103, 106, 109, 112, 115, 118], "structure_before_relaxing_A": {"symbols": ["O", "O", "O", "O", "O", "O", "O", "O", "O", "O", "O", "O", "O", "O", "O", "O", "O", "O", "O", "O", "O", "O", "O", "O", "O", "O", "O", "O", "O", "O", "O", "O", "O", "O", "O", "O", "Al", "Al", "Al", "Al", "Al", "Al", "Al", "Al", "Al", "Ga", "Ga", "Ga", "Ga", "Ga", "Ga", "Ga", "Ga", "Ga", "Ga", "Ga", "Ga", "Ga", "Ga", "Ga", "O", "O", "O", "O", "O", "O", "O", "O", "O", "O", "O", "O", "O", "O", "O", "O", "O", "O", "O", "O", "O", "O", "O", "O", "O", "O", "O", "O", "O", "O", "O", "O", "O", "O", "O", "O", "In", "In", "In", "Al", "Al", "Al", "Al", "Al", "Al", "Al", "Al", "Al", "Al", "Al", "Al", "Ga", "Ga", "Ga", "Ga", "Ga", "Ga", "Ga", "Ga", "Ga"], "cell": [[14.530355, 0.0, 0.0], [0.0, 2.991, 0.0], [5.922325, 0.0, 27.986379]], "positions": [[3.30967, 0.0, 0.994753], [6.710191, 0.0, 5.623185], [10.110712, 0.0, 10.251617], [10.526318, 1.4955, 0.982603], [13.926839, 1.4955, 5.611035], [2.797005, 1.4955, 10.239467], [12.834397, 0.0, 0.978918], [1.704563, 0.0, 5.60735], [5.105084, 0.0, 10.235782], [5.634833, 1.4955, 0.960119], [9.035354, 1.4955, 5.588551], [12.435875, 1.4955, 10.216983], [8.169045, 0.0, 1.182758], [11.569566, 0.0, 5.81119], [14.970087, 0.0, 10.439622], [0.830631, 1.4955, 1.227506], [4.231152, 1.4955, 5.855938], [7.631673, 1.4955, 10.48437], [9.8053, 0.0, 3.434029], [13.205821, 0.0, 8.062461], [16.606342, 0.0, 12.690893], [2.484956, 1.4955, 3.448202], [5.885477, 1.4955, 8.076634], [9.285998, 1.4955, 12.705066], [5.045554, 0.0, 3.590169], [8.446075, 0.0, 8.218601], [11.846596, 0.0, 12.847033], [12.34493, 1.4955, 3.650314], [15.745451, 1.4955, 8.278746], [4.615617, 1.4955, 12.907178], [14.651813, 0.0, 3.663766], [3.521979, 0.0, 8.292198], [6.9225, 0.0, 12.92063], [7.463234, 1.4955, 3.630323], [10.863755, 1.4955, 8.258755], [14.264276, 1.4955, 12.887187], [4.983233, 0.0, 0.006579], [8.383754, 0.0, 4.635011], [11.784275, 0.0, 9.263443], [12.187072, 1.4955, 0.017286], [1.057238, 1.4955, 4.645718], [4.457759, 1.4955, 9.27415], [12.986384, 0.0, 4.624654], [16.386905, 0.0, 9.253086], [5.257071, 0.0, 13.881518], [5.713188, 1.4955, 4.613588], [9.113709, 1.4955, 9.24202], [12.51423, 1.4955, 13.870452], [14.468438, 0.0, 1.803399], [3.338604, 0.0, 6.431831], [6.739125, 0.0, 11.060263], [7.278857, 1.4955, 1.768512], [10.679378, 1.4955, 6.396944], [14.079899, 1.4955, 11.025376], [3.368653, 0.0, 2.856913], [6.769174, 0.0, 7.485345], [10.169695, 0.0, 12.113777], [10.691898, 1.4955, 2.849924], [14.092419, 1.4955, 7.478356], [2.962585, 1.4955, 12.106788], [13.255661, 0.0, 14.943137], [16.6727, 0.0, 19.643498], [5.559384, 0.0, 24.343859], [6.26516, 1.4955, 14.806604], [9.682199, 1.4955, 19.506965], [13.099238, 1.4955, 24.207326], [8.55816, 0.0, 14.88353], [11.975199, 0.0, 19.583891], [15.392238, 0.0, 24.284252], [15.866642, 1.4955, 15.131083], [4.753326, 1.4955, 19.831444], [8.170365, 1.4955, 24.531805], [3.920833, 0.0, 15.069149], [7.337872, 0.0, 19.76951], [10.754911, 0.0, 24.469871], [10.92265, 1.4955, 15.173203], [14.339689, 1.4955, 19.873564], [17.756728, 1.4955, 24.573925], [5.675203, 0.0, 17.230208], [9.092242, 0.0, 21.930569], [12.509281, 0.0, 26.63093], [12.690283, 1.4955, 17.37619], [16.107322, 1.4955, 22.076551], [19.524361, 1.4955, 26.776912], [15.132942, 0.0, 17.698256], [18.549981, 0.0, 22.398617], [7.436665, 0.0, 27.098978], [8.120689, 1.4955, 17.573904], [11.537728, 1.4955, 22.274265], [14.954767, 1.4955, 26.974626], [10.375865, 0.0, 17.527938], [13.792904, 0.0, 22.228299], [17.209943, 0.0, 26.92866], [17.456733, 1.4955, 17.538166], [6.343417, 1.4955, 22.238527], [9.760456, 1.4955, 26.938888], [15.174127, 0.0, 13.882066], [4.060811, 0.0, 18.582427], [7.47785, 0.0, 23.282788], [7.90776, 1.4955, 13.863432], [11.324799, 1.4955, 18.563793], [14.741838, 1.4955, 23.264154], [8.756755, 0.0, 18.536224], [12.173794, 0.0, 23.236585], [15.590833, 0.0, 27.936946], [15.757955, 1.4955, 18.637647], [19.174994, 1.4955, 23.338008], [2.139353, 1.4955, 0.05199], [10.145522, 0.0, 15.71526], [13.562561, 0.0, 20.415621], [16.9796, 0.0, 25.115982], [17.582513, 1.4955, 15.690408], [6.469197, 1.4955, 20.390769], [9.886236, 1.4955, 25.09113], [13.551692, 0.0, 16.785945], [16.968731, 0.0, 21.486306], [5.855415, 0.0, 26.186667], [6.554155, 1.4955, 16.647179], [9.971194, 1.4955, 21.34754], [13.388233, 1.4955, 26.047901]]}, "structure_after_relaxing_A": {"symbols": ["O", "O", "O", "O", "O", "O", "O", "O", "O", "O", "O", "O", "O", "O", "O", "O", "O", "O", "O", "O", "O", "O", "O", "O", "O", "O", "O", "O", "O", "O", "O", "O", "O", "O", "O", "O", "Al", "Al", "Al", "Al", "Al", "Al", "Al", "Al", "Al", "Ga", "Ga", "Ga", "Ga", "Ga", "Ga", "Ga", "Ga", "Ga", "Ga", "Ga", "Ga", "Ga", "Ga", "Ga", "O", "O", "O", "O", "O", "O", "O", "O", "O", "O", "O", "O", "O", "O", "O", "O", "O", "O", "O", "O", "O", "O", "O", "O", "O", "O", "O", "O", "O", "O", "O", "O", "O", "O", "O", "O", "In", "In", "In", "Al", "Al", "Al", "Al", "Al", "Al", "Al", "Al", "Al", "Al", "Al", "Al", "Ga", "Ga", "Ga", "Ga", "Ga", "Ga", "Ga", "Ga", "Ga"], "cell": [[14.530355, 0.0, 0.0], [0.0, 2.991, 0.0], [5.922325, 0.0, 27.986379]], "positions": [[3.260348, -0.0, 0.956761], [6.710191, 0.0, 5.623185], [10.098649, -0.0, 10.240423], [10.518537, 1.4955, 0.934885], [13.926839, 1.4955, 5.611035], [2.808975, 1.4955, 10.194404], [12.830021, -0.0, 0.942465], [1.704563, 0.0, 5.60735], [5.090859, 0.0, 10.258737], [5.628429, 1.4955, 0.946766], [9.035354, 1.4955, 5.588551], [12.402315, 1.4955, 10.196002], [8.164688, -0.0, 1.152693], [11.569566, 0.0, 5.81119], [14.978072, 0.0, 10.451376], [0.873471, 1.4955, 1.198533], [4.231152, 1.4955, 5.855938], [7.618479, 1.4955, 10.472995], [9.799895, -0.0, 3.412988], [13.205821, 0.0, 8.062461], [16.837253, -0.0, 12.601317], [2.487063, 1.4955, 3.44748], [5.885477, 1.4955, 8.076634], [9.274753, 1.4955, 12.686669], [5.029375, -0.0, 3.577335], [8.446075, 0.0, 8.218601], [11.745619, 0.0, 12.922161], [12.328038, 1.4955, 3.642941], [15.745451, 1.4955, 8.278746], [4.747164, 1.4955, 12.91499], [14.646, -0.0, 3.641372], [3.521979, 0.0, 8.292198], [6.996199, 0.0, 12.930831], [7.457709, 1.4955, 3.620516], [10.863755, 1.4955, 8.258755], [14.066039, 1.4955, 12.810082], [4.958284, -0.0, 0.004327], [8.383754, 0.0, 4.635011], [11.764981, -0.0, 9.238521], [12.172845, 1.4955, -0.036234], [1.057238, 1.4955, 4.645718], [4.457674, 1.4955, 9.245531], [12.980888, -0.0, 4.601805], [16.386905, 0.0, 9.253086], [5.35206, 0.0, 13.900426], [5.70365, 1.4955, 4.59416], [9.113709, 1.4955, 9.24202], [12.356846, 1.4955, 13.959675], [14.484893, -0.0, 1.756298], [3.338604, 0.0, 6.431831], [6.742894, 0.0, 11.07861], [7.281683, 1.4955, 1.749808], [10.679378, 1.4955, 6.396944], [14.044882, 1.4955, 10.96493], [3.350533, -0.0, 2.822882], [6.769174, 0.0, 7.485345], [10.136647, -0.0, 12.09477], [10.685272, 1.4955, 2.810939], [14.092419, 1.4955, 7.478356], [3.163363, 1.4955, 12.014883], [13.297186, 0.0, 14.980057], [16.6727, 0.0, 19.643498], [5.571557, 0.0, 24.35586], [6.272998, 1.4955, 14.859754], [9.682199, 1.4955, 19.506965], [13.087657, 1.4955, 24.256811], [8.560708, 0.0, 14.923395], [11.975199, 0.0, 19.583891], [15.407516, -0.0, 24.262905], [15.86012, 1.4955, 15.130519], [4.753326, 1.4955, 19.831444], [8.213308, 1.4955, 24.548444], [3.926077, 0.0, 15.106388], [7.337872, 0.0, 19.76951], [10.755556, -0.0, 24.459916], [10.879317, 1.4955, 15.213639], [14.339689, 1.4955, 19.873564], [17.766466, 1.4955, 24.584115], [5.688051, 0.0, 17.263687], [9.092242, 0.0, 21.930569], [12.289379, 0.0, 26.735639], [12.689408, 1.4955, 17.378352], [16.107322, 1.4955, 22.076551], [19.532535, 1.4955, 26.798116], [15.147554, 0.0, 17.710024], [18.549981, 0.0, 22.398617], [7.534351, -0.0, 27.029766], [8.143972, 1.4955, 17.579067], [11.537728, 1.4955, 22.274265], [14.831824, 1.4955, 26.969299], [10.384711, 0.0, 17.55374], [13.792904, 0.0, 22.228299], [17.140436, -0.0, 26.923099], [17.455354, 1.4955, 17.546392], [6.343417, 1.4955, 22.238527], [9.940901, 1.4955, 27.006209], [15.179431, -0.0, 13.868053], [4.060811, 0.0, 18.582427], [7.493227, 0.0, 23.306882], [7.924183, 1.4955, 13.920901], [11.324799, 1.4955, 18.563793], [14.744404, 1.4955, 23.292632], [8.763996, 0.0, 18.56085], [12.173794, 0.0, 23.236585], [15.497657, -0.0, 27.925645], [15.767747, 1.4955, 18.654798], [19.174994, 1.4955, 23.338008], [2.291151, 1.4955, -0.038791], [10.126731, 0.0, 15.766372], [13.562561, 0.0, 20.415621], [16.973614, -0.0, 25.103783], [17.567481, 1.4955, 15.702421], [6.469197, 1.4955, 20.390769], [9.929434, 1.4955, 25.140072], [13.567854, 0.0, 16.819831], [16.968731, 0.0, 21.486306], [5.882171, 0.0, 26.206909], [6.56155, 1.4955, 16.691238], [9.971194, 1.4955, 21.34754], [13.195968, 1.4955, 26.141293]]}}, "run_times": ["r²SCAN relaxation of a strained layer in the DFT code, 2 runs (20 atoms): 32 to 56 s each on 16 vCPUs (AMD EPYC, Intel Xeon).", "r²SCAN bands and permittivity of a strained layer in the DFT code, 2 runs (20 atoms): 40 to 48 s each on 16 vCPUs (AMD EPYC).", "r²SCAN, HSE06, dielectric-dependent hybrid and spin–orbit levels of a strained layer in the DFT code, 2 runs (20 atoms): 84 to 89 s each on 16 vCPUs (AMD EPYC, Intel Xeon).", "r²SCAN relaxation of the superlattice (120 atoms): 62 s on 16 vCPUs (AMD EPYC)."]}